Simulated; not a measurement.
{"formula": "Ni7GaAs2Te2", "space_group": "I4/mmm", "property": "orbital make-up of the electronic states", "method": {"name": "r²SCAN, with Löwdin's projections of the states", "program": "our DFT code", "known_error": "In our tests on 61 crystals, our DFT code and VASP agreed within 0.05 eV on a centre and 1 point on a share nine times in ten, but another choice of orbitals often changes a share by 10 to 60% of itself, and typically moves a centre by 0.1 eV, or by 0.3 for an early metal's d and 0.7 for a metal's p."}, "notes": ["Our DFT code projects the states on free atoms' orbitals, made orthogonal by Löwdin's method, and our own script averages over energy, so counts and shares are approximate.", "A shell's centre is the mean energy of the middle 80% of its filled states, over all its element's atoms, and its marks are the means around their 10% and 90% points. Its count includes its share of the bonds, so a formally empty shell has one too.", "Energies are from the Fermi level, and states are counted down to −12 eV, or −17 for Ga 4s, Ga 4p, As 4s, As 4p, Te 5s and Te 5p. A shell may have gaps between its marks, so its centre is a mean and needn't be a level. Weight in a distant band can pull a mark far out, and the centre too.", "Densities of states are of both spins, and are converged to about 5%, except beside narrow peaks and in dips. Those at the Fermi level are averaged over about 0.1 eV, so beside a steep edge they take in its tail.", "The rest of the states lies in shells that aren't named, such as most elements' outer s, or in no orbital, as between the atoms. Most metals' empty p shells aren't projected on, so their neighbours' counts and shares take in part of that weight.", "These states are calculated without spin–orbit coupling, which would split Te 5p."], "structure": {"cell": {"a": 3.659, "c": 27.368}, "sites": [["Ni", "2a", 0, 0, 0], ["Ni", "4e", 0, 0, 0.1988], ["Ni", "8g", 0, 0.5, 0.0625], ["Ga", "2b", 0, 0, 0.5], ["As", "4e", 0, 0, 0.1135], ["Te", "4e", 0, 0, 0.2927]], "relaxed_in": "r²SCAN", "starting_structure": "a calculated one from the Alexandria database"}, "values": {"filled_shells": {"Ni 3d": {"electrons_per_atom": 8.9, "centre_eV": -2.06, "lower_mark_eV": -3.9, "upper_mark_eV": -0.8}, "Ga 4s": {"electrons_per_atom": 1.3, "centre_eV": -7.6, "lower_mark_eV": -9.3, "upper_mark_eV": -2.7}, "Ga 4p": {"electrons_per_atom": 2.6, "centre_eV": -4.08, "lower_mark_eV": -6.8, "upper_mark_eV": -1.6}, "As 4s": {"electrons_per_atom": 1.7, "centre_eV": -11.54, "lower_mark_eV": -12.5, "upper_mark_eV": -6.3}, "As 4p": {"electrons_per_atom": 3.7, "centre_eV": -3.83, "lower_mark_eV": -5.9, "upper_mark_eV": -1.0}, "Te 5s": {"electrons_per_atom": 1.9, "centre_eV": -12.03, "lower_mark_eV": -13.6, "upper_mark_eV": -7.1}, "Te 5p": {"electrons_per_atom": 4.2, "centre_eV": -4.08, "lower_mark_eV": -6.6, "upper_mark_eV": -1.0}}, "states_at_the_fermi_level_per_eV_per_atom": 0.34, "mean_states_per_eV_per_atom_in_ranges_from_the_fermi_level": {"−1.5 to 0 eV": 1.24, "−0.3 to 0 eV": 0.38, "0 to 0.3 eV": 0.39, "0 to 1.5 eV": 0.48}, "shares_at_the_fermi_level_percent": {"Ni 3d": 51, "Te 5p": 23, "As 4p": 13, "Ga 4p": 3, "Te 5s": 2, "Ga 4s": 1, "As 4s": 1, "the rest": 7}, "states_at_the_fermi_level_per_eV_per_atom_of_its_element": {"Ni 3d": 0.3, "Ga 4s": 0.03, "Ga 4p": 0.11, "As 4s": 0.013, "As 4p": 0.26, "Te 5s": 0.033, "Te 5p": 0.47}}, "ground_state": {"method": "r²SCAN", "program": "our DFT code", "energy_above_hull_meV_per_atom": 54, "magnetic_order": "none"}, "notes_on_the_results": {"notes": ["Within 1.5 eV of the Fermi level the density of states, per eV and atom and averaged over about 0.1 eV, is highest (2.36) at the lower end of that range. Within 1.5 eV of the Fermi level it is lowest (0.34) at the Fermi level."]}, "run_times": {"this_property": ["Our DFT code, r²SCAN single point with density of states (12 atoms, 10×10×10 k-mesh, 18×18×18 k-mesh for the density of states): 98 s on 16 vCPUs (Intel Xeon)."]}}